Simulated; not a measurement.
{"formula": "Mg2ZnInGa", "space_group": "P2_1/m", "property": "Bader charges", "method": {"name": "r²SCAN, with Bader's analysis of the density", "program": "our DFT code", "known_error": "In our tests on over 100 crystals, our DFT code's and VASP's mean charges of an element differed by 0.01 e in the median, and by about 0.3 e at most, in perchlorates, where our DFT code's match a calculation with all the electrons."}, "notes": ["Sites are numbered by element in the order of the structure's list, and are given only where an element's atoms differ by 0.05 e or more.", "A Bader charge is not an oxidation state: in a salt it's usually smaller, and in an alloy it also counts how the atoms share the space.", "Our own script averages the atoms' charges, and gives any maximum of the density on a bond between two like atoms of a non-metal or metalloid to those atoms.", "Electrons between the atoms, as in an electride, count as an atom's unless the density has a maximum there."], "caution": "The crystal's structure or ground state is in some doubt; see the notes after the results.", "structure": {"cell": {"a": 6.501, "b": 4.043, "c": 7.829, "beta": 89.81}, "sites": [["Mg", "2e", -0.0198, 0.25, 0.3238], ["Mg", "2e", 0.4943, 0.25, 0.1986], ["Zn", "2e", 0.7192, 0.25, 0.624], ["In", "2e", 0.8357, 0.25, 0.9574], ["Ga", "2e", 0.3257, 0.25, 0.5721]], "relaxed_in": "r²SCAN", "starting_structure": "a calculated one from the Alexandria database"}, "values": {"mean_charges_e": {"Mg": 1.5, "Zn": -0.99, "In": -1.05, "Ga": -0.95}, "charges_of_unlike_sites_e": {"Mg1": 1.53, "Mg2": 1.46}, "mean_basin_volumes_Å3": {"Mg": 7.8, "Zn": 23.1, "In": 37.0, "Ga": 27.3}}, "ground_state": {"method": "r²SCAN", "program": "our DFT code", "energy_above_hull_meV_per_atom": 65, "magnetic_order": "none"}, "notes_on_the_results": {"notes": ["The remaining notes are on the crystal's structure and ground state.", "The crystal's relaxation moved far from the starting structure."]}, "run_times": {"this_property": ["Our DFT code, r²SCAN single point with Bader charges (10 atoms, 420 k-points): 16 s on 16 vCPUs (AMD EPYC)."]}}